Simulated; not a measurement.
{"formula": "Ca5PbBr12", "space_group": "C2/m", "property": "Bader charges", "method": {"name": "r²SCAN+rVV10, with Bader's analysis of the density", "program": "our DFT code", "known_error": "In our tests on over 100 crystals, our DFT code's and VASP's mean charges of an element differed by 0.01 e in the median, and by about 0.3 e at most, in perchlorates, where our DFT code's match a calculation with all the electrons."}, "notes": ["Sites are numbered by element in the order of the structure's list, and are given only where an element's atoms differ by 0.05 e or more.", "A Bader charge is not an oxidation state: in a salt it's usually smaller, and in an alloy it also counts how the atoms share the space.", "Our own script averages the atoms' charges, and gives any maximum of the density on a bond between two like atoms of a non-metal or metalloid to those atoms.", "The values leave out spin–orbit coupling.", "The remaining notes are on the crystal's structure and ground state.", "Without spin–orbit coupling, the gap in r²SCAN+rVV10 of a halide of Tl or Pb is typically about 10% too narrow.", "With spin–orbit coupling a gap in r²SCAN+rVV10 is usually too narrow, so it needn't be nearer the real one than the gap without."], "structure": {"cell": {"a": 7.379, "b": 12.781, "c": 12.716, "beta": 101.16}, "sites": [["Ca", "2a", 0, 0, 0], ["Ca", "4g", 0, 0.3336, 0], ["Ca", "4h", 0, 0.1667, 0.5], ["Pb", "2d", 0, 0.5, 0.5], ["Br", "4i", 0.1952, 0, 0.6283], ["Br", "4i", 0.3749, 0, 0.1244], ["Br", "8j", 0.1257, 0.1666, 0.877], ["Br", "8j", 0.2166, 0.3262, 0.6283]], "relaxed_in": "r²SCAN+rVV10", "starting_structure": "a calculated one from the Alexandria database"}, "values": {"mean_charges_e": {"Ca": 1.56, "Pb": 1.19, "Br": -0.75}, "charges_of_unlike_sites_e": {"Br1": -0.72, "Br2": -0.78, "Br3": -0.78, "Br4": -0.72}, "mean_basin_volumes_Å3": {"Ca": 13.8, "Pb": 25.0, "Br": 40.7}}, "ground_state": {"method": "r²SCAN+rVV10", "program": "our DFT code", "energy_above_hull_meV_per_atom": 7, "magnetic_order": "none"}, "run_times": {"this_property": ["Our DFT code, r²SCAN+rVV10 single point with Bader charges (18 atoms, 63 k-points): 19 s on 16 vCPUs (Intel Xeon)."]}}